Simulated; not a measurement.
{"formula": "Sr2GeO4", "space_group": "Fddd", "property": "point defect", "of": {"defect": "N on O's site"}, "method": {"name": "HSE06 supercell at one k-point, with the atoms held where r²SCAN left them after a search in PBEsol, and corrected for its size", "program": "VASP 6.6.1, with our DFT code for the band gap and the permittivities, and pydefect 0.10.1 for the correction"}, "notes": ["Charges from +1 to −1 were calculated, in a supercell of 56 atoms whose images lie 10.5 Å apart. There, at one mean-value k-point, away from Γ, VASP relaxed eleven defect structures with PBEsol, and then, with r²SCAN, the best at each charge that the defect held. A relaxation stops, often at its first step in the second functional, once it is predicted to gain under 4 meV more in the first or 8 meV in the second, and that gain is counted. One that runs out of steps may have up to 50 meV left. The size correction (after Kumagai and Oba) uses a static permittivity of 7.5 to 9.4 by axis.", "Each charge's spin was chosen at a k-point that splits degenerate levels, and in PBEsol unless another came close there, so a higher one may be the true one. Only the nearest neighbours are listed, so longer bonds may be left out.", "The remaining notes are on the crystal's structure and ground state.", "The gap in r²SCAN is typically 20 to 30% too narrow, by our tests."], "caution": "Some of these results are doubtful; see the notes after them.", "structure": {"origin_choice": 2, "cell": {"a": 6.574, "b": 10.463, "c": 13.05}, "sites": [["Sr", "16f", 0.125, 0.439, 0.125], ["Ge", "8a", 0.125, 0.125, 0.125], ["O", "32h", 0.0327, 0.2689, 0.4441]], "relaxed_in": "r²SCAN", "starting_structure": "a calculated one from the Alexandria database"}, "values": {"host_band_gap_eV": 5.23, "stable_charges": [1, 0, -1], "transition_levels": [{"charges": "+1/0", "above_valence_band_eV": 1.22, "below_conduction_band_eV": 4.01}, {"charges": "0/-1", "above_valence_band_eV": 2.95, "below_conduction_band_eV": 2.28}]}, "ground_state": {"method": "r²SCAN", "program": "our DFT code", "energy_above_hull_meV_per_atom": 22, "magnetic_order": "none"}, "notes_on_the_results": {"notes": ["VASP then ran HSE06 on three of the defect's structures and on the perfect cell, with the atoms held. Those are the states that were stable in r²SCAN or might become so, and the hybrid hasn't tested any other charge. The valence-band top is the perfect cell's highest level, moved by r²SCAN's step from its k-point to the true top, and the gap of 5.2 eV is HSE06's by our DFT code.", "As the Fermi level rises through the gap, the defect's charge goes from +1 to 0, then −1. (+1/0) lies 1.22 eV above the valence-band top and 4.01 eV below the conduction-band bottom. (0/−1) lies 2.95 eV above the valence-band top and 2.28 eV below the conduction-band bottom.", "Counting from the valence-band top, the study from r²SCAN's energies, in the same gap, has (+1/0) at 1.25 eV; (0/−1) at 2.92 eV.", "At a charge of −1, it has 1 Ge at 1.78 Å and 3 Sr at 2.43 to 2.53 Å, where O had 1 Ge at 1.77 Å and 3 Sr at 2.48 to 2.57 Å. At a charge of 0, with one unpaired electron and 84% of the atoms' spin on one N, it has 1 Ge at 1.83 Å and 3 Sr at 2.52 to 2.65 Å, where O had 1 Ge at 1.77 Å and 3 Sr at 2.48 to 2.57 Å. At a charge of +1, with two unpaired electrons and 81% of the atoms' spin on one N, it has 1 Ge at 1.89 Å and 2 Sr at 2.66 to 2.73 Å, where O had 1 Ge at 1.77 Å and 3 Sr at 2.48 to 2.57 Å (of which 1 Sr is now 2.83 Å away).", "HSE06 often makes so wide a gap too narrow, by a few tenths of an eV or, in the widest, by over 2 eV, so levels may lie further from one edge or both than is given, and one just inside the true gap may be missed.", "The remaining notes are on the crystal's structure and ground state.", "The crystal lies 22 meV per atom above another structure of this formula, one from the Materials Project in space group Pna2_1."], "on_the_method": {"known_error": "Only two deep acceptors' levels were checked, which were 0.06 and 0.13 eV deeper than measured."}}, "run_times": {"this_property": ["Our DFT code, r²SCAN single point (14 atoms, 45 k-points): 10 s on 4 vCPUs (AMD EPYC).", "Our DFT code, HSE06 single point with band energies (14 atoms, 3×3×3 k-mesh, bands at 2 k-points): 27 s on 16 vCPUs (AMD EPYC).", "Our DFT code, r²SCAN single point with band energies (14 atoms, 5×5×5 k-mesh, bands at 4 k-points): 11 s on 4 vCPUs (AMD EPYC).", "Our DFT code, r²SCAN DFPT Γ-point phonons, permittivity and Born charges with their ground state (14 atoms, 45 k-points, further k-points of its own for the field's response): 28 s on 16 vCPUs (AMD EPYC).", "pydefect, finite-size charge corrections, 12 runs: 2 to 3 s each on 4 vCPUs, summing to 29 s.", "Its runs, timed or not, include those on the perfect crystal, and the semilocal search for the defect's structures."]}}